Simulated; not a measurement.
{"formula": "ZnIn2S4", "space_group": "Fd-3m", "property": "infrared spectrum", "method": {"name": "r²SCAN, from the harmonic vibrations at Γ and the Born charges", "program": "dft", "known_error": "In our tests of r²SCAN on 200 measured infrared and Raman lines of 41 crystals, half of the frequencies were within 1.6% and nine in ten within 7%, soft ones worst, but no intensity was compared with a measurement."}, "notes": ["By symmetry, the optical modes are A1g + Eg + 3T2g, seen in Raman spectra alone; 4T1u, seen in infrared spectra alone; and 2A2u + 2Eu + T1g + 2T2u, seen in neither.", "The lines are at their harmonic, transverse frequencies. Stability away from Γ wasn't calculated. Intensities are areas, averaged over directions and for a mole of the formula as it's written. A relative one has the largest as 100, and is null where symmetry forbids the line. Only the main shares of the kinetic energy are given. A line with no motion named may still stretch bonds.", "The remaining notes are on the crystal's structure and ground state.", "The gap in r²SCAN is typically 20 to 30% too narrow, by our tests."], "values": {"infrared_active_lines": 4, "strongest_line_cm-1": 216, "its_intensity_km_per_mol": 2218, "total_intensity_km_per_mol": 2944, "highest_polar_longitudinal_frequency_cm-1": 335, "lines": [{"frequency_cm-1": 53, "symmetry": "T2u", "relative_intensity": null, "raman_active": false, "kinetic_energy": "In 87%"}, {"frequency_cm-1": 85, "symmetry": "Eu", "relative_intensity": null, "raman_active": false, "kinetic_energy": "In 93%"}, {"frequency_cm-1": 86, "symmetry": "T1u", "relative_intensity": 0, "raman_active": false, "kinetic_energy": "In 51%, Zn 37%"}, {"frequency_cm-1": 124, "symmetry": "T2g", "relative_intensity": null, "raman_active": true, "kinetic_energy": "Zn 88%"}, {"frequency_cm-1": 187, "symmetry": "T1u", "relative_intensity": 3, "raman_active": false, "kinetic_energy": "In 53%, Zn 43%"}, {"frequency_cm-1": 189, "symmetry": "T1g", "relative_intensity": null, "raman_active": false, "kinetic_energy": "S 100%"}, {"frequency_cm-1": 190, "symmetry": "Eg", "relative_intensity": null, "raman_active": true, "kinetic_energy": "S 100%"}, {"frequency_cm-1": 194, "symmetry": "A2u", "relative_intensity": null, "raman_active": false, "kinetic_energy": "In 96%"}, {"frequency_cm-1": 216, "symmetry": "T1u", "relative_intensity": 100, "raman_active": false, "kinetic_energy": "S 70%, In 29%"}, {"frequency_cm-1": 238, "symmetry": "T2g", "relative_intensity": null, "raman_active": true, "kinetic_energy": "S 90%", "motion": "stretches Zn–S"}, {"frequency_cm-1": 242, "symmetry": "T2u", "relative_intensity": null, "raman_active": false, "kinetic_energy": "S 87%"}, {"frequency_cm-1": 288, "symmetry": "Eu", "relative_intensity": null, "raman_active": false, "kinetic_energy": "S 93%"}, {"frequency_cm-1": 290, "symmetry": "T1u", "relative_intensity": 30, "raman_active": false, "kinetic_energy": "S 85%", "motion": "stretches Zn–S"}, {"frequency_cm-1": 302, "symmetry": "T2g", "relative_intensity": null, "raman_active": true, "kinetic_energy": "S 98%"}, {"frequency_cm-1": 352, "symmetry": "A2u", "relative_intensity": null, "raman_active": false, "kinetic_energy": "S 96%", "motion": "stretches Zn–S"}, {"frequency_cm-1": 357, "symmetry": "A1g", "relative_intensity": null, "raman_active": true, "kinetic_energy": "S 100%", "motion": "stretches Zn–S"}]}, "structure": {"origin_choice": 2, "cell": {"a": 10.641}, "sites": [["Zn", "8a", 0.125, 0.125, 0.125], ["In", "16d", 0.5, 0.5, 0.5], ["S", "32e", 0.254, 0.254, 0.254]], "relaxed_in": "r²SCAN", "starting_structure": "a calculated one from the Materials Project"}, "ground_state": {"method": "r²SCAN", "program": "dft", "energy_above_hull_meV_per_atom": 0, "magnetic_order": "none"}, "notes_on_the_results": {"notes": ["The Born charges, as means over directions and each element's atoms, are 2.47 for Zn, 3.44 for In and −2.33 for S. A flat surface's strongest phonon polariton, at which the permittivity is −1, lies at 326 cm⁻¹."]}, "run_times": {"this_property": ["r²SCAN DFPT Γ-point phonons, permittivity and Born charges with their ground state (14 atoms, 4×4×4 k-mesh, 4×4×4 k-mesh for the density and further k-points of its own for the field's response): 37 s on 16 vCPUs (AMD EPYC)."]}}